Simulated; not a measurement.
{"formula": "SrGa2S4", "space_group": "Cccm", "property": "surface energy and band edges", "of": {"face": "(0 2 3)", "termination": "half a plane of Ga2S2, with S at 0.46 Å beneath it as cut"}, "method": {"name": "r²SCAN on a slab, with HSE06 for the band edges that are marked so", "program": "dft", "known_error": "In our tests on ten faces, ionisation energies were on average 0.4 eV off in HSE06 and 0.8 in r²SCAN, and up to 1.1 and 1.7 too low (MgO), and seven faces' affinities 0.3 and 0.4 eV off on average, and up to 0.9 and 1.2; the surface energy is untested."}, "notes": ["The band edges are the crystal's own, and leave out the face's states in the gap.", "The cut leaves half of one plane on each side, and a face that ends in a whole plane can have very different values.", "The cut breaks 8.8 Sr–S (3.12 to 3.16 Å) and 3.5 Ga–S (2.29 to 2.32 Å) bonds per nm², for the two new faces together.", "The slab is bare and stoichiometric. A learned potential (PET-OMat) chose its cut and starting positions, from which r²SCAN relaxed it, with its middle held. A reconstruction may have been missed.", "The remaining notes are on the crystal's structure and ground state.", "A real form can lie above another if it is made at high pressure or temperature. DFT can also misrank two forms, as r²SCAN puts rutile above anatase, and hcp Co above bcc.", "The gap in r²SCAN is typically 20 to 30% too narrow, by our tests."], "caution": "Some of these results are doubtful; see the notes after them.", "values": {"surface_energy_J_per_m2": 0.55, "ionisation_energy_eV": 6.32, "electron_affinity_eV": 3.18, "ionisation_energy_hse06_eV": 6.72, "electron_affinity_hse06_eV": 2.85, "gap_at_face_eV": 2.36, "filled_surface_states_above_valence_top_eV": 0.78, "tensile_surface_stress_averaged_over_directions_N_per_m": 0.4, "outer_atoms_move_out_from_slab_middle_A": {"Ga": -1.12, "S": 0.05}}, "structure": {"cell": {"a": 6.023, "b": 10.508, "c": 10.562}, "sites": [["Sr", "4a", 0, 0, 0.25], ["Ga", "8l", 0.0012, 0.2629, 0], ["S", "8k", 0.25, 0.25, 0.1636], ["S", "8l", 0.2318, 0.9133, 0]], "relaxed_in": "r²SCAN", "starting_structure": "a calculated one from the Materials Project", "slab": {"atoms": 84, "thickness_A": 17.5, "surface_cell": {"a": 6.02, "b": 19.21, "gamma": 81.0}}}, "ground_state": {"method": "r²SCAN", "program": "dft", "energy_above_hull_meV_per_atom": 14, "magnetic_order": "none"}, "notes_on_the_results": {"notes": ["Relaxing forms new Ga–S bonds of 2.54 Å in place of severed ones.", "It moves Ga atoms by up to 1.4 Å, so the values are of a face that has rearranged, and may no longer end as it was cut.", "Another cut of this face, which the learned potential puts about as low or lower, wasn't calculated to the end or failed a check.", "The remaining notes are on the crystal's structure and ground state.", "The crystal lies 14 meV per atom above another structure of this formula, one from the Materials Project in space group Fddd."]}, "run_times": {"this_property": ["The learned potential PET-OMat, first guess at the structure, which DFT may not use (14 atoms): 11 s on 4 vCPUs (AMD EPYC).", "The learned potential PET-OMat, screening and relaxations of candidate slabs, 3 runs (at most 128 atoms): from 91 s (1 face) to 6.8 min (12 faces) on 16 vCPUs (AMD EPYC), summing to 11 min.", "r²SCAN relaxation in a fixed cell, 6 runs (cell with vacuum): from 25 s (42 atoms, 6 k-points, 4 steps) to 50 s (84 atoms, 4 k-points, 6 steps) on 16 vCPUs (AMD EPYC), summing to 3.8 min.", "r²SCAN single point, 11 runs: from 10 s (14 atoms, 72 k-points) to 5.1 min (84 atoms, 27 k-points, cell with vacuum) on 16 vCPUs (AMD EPYC), summing to 12 min.", "r²SCAN single point, 4 runs: from 18 s (14 atoms, 56 k-points) to 39 s (56 atoms, 2 k-points, cell with vacuum) on 4 vCPUs (AMD EPYC), summing to 1.9 min.", "r²SCAN single point with band energies, 3 runs (cell with vacuum): from 63 s (84 atoms, 4 k-points, bands at 12 k-points) to 1.8 min (84 atoms, 8 k-points, bands at 11 k-points) on 16 vCPUs (AMD EPYC), summing to 4.0 min.", "r²SCAN single point with band energies, 2 runs (14 atoms, bands at 1 k-point): 8 s (18 k-points) and 9 s (24 k-points) on 4 vCPUs (Intel Xeon).", "HSE06 single point with band energies (14 atoms, 18 k-points, bands at 2 k-points): 12 s on 16 vCPUs (AMD EPYC).", "HSE06 single point, 3 runs (2 k-points, cell with vacuum): from 40 s (42 atoms) to 75 s (56 atoms) on 16 vCPUs (AMD EPYC), summing to 2.9 min.", "Together these used 9.1 vCPU-hours.", "These runs were for 4 cuts of its faces together."]}}